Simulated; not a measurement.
{"formula": "Ag2Cu(NO3)4", "space_group": "P-1", "property": "electronic permittivity and Born charges", "method": {"name": "HSE06 perturbation theory, with the ions held, on the structure from r²SCAN, in its magnetic order", "program": "dft", "known_error": "In our tests of HSE06 on 15 magnetic insulators, beside four in which it gave no value or didn't finish, the electronic permittivity was typically 6% from the measured one, and no crystal's mean error was much over 10%, except in two compounds of Eu, whose values were 20 and 51% too high."}, "notes": ["The indices and the reflectance, at normal incidence, hold well below the gap and above the vibrations, and the polarisability is by Clausius and Mossotti's relation. A single permittivity is a mean over directions, and the single index and the reflectance follow from the mean electronic permittivity. The principal indices are listed lowest first, and the birefringence is their spread.", "Tensors have x along a and y in the plane of a and b, and a Born tensor is that of the atom at its site's listed position, with a row for each direction of the field. An element's sites are numbered in the structure's order.", "The structure's stability wasn't tested in HSE06.", "The remaining notes are on the crystal's structure and ground state.", "r²SCAN can choose the wrong magnetic order, or give one to a crystal that really has none."], "caution": "Some of these results are doubtful; see the notes after them.", "structure": {"cell": {"a": 7.549, "b": 8.035, "c": 8.623, "alpha": 66.06, "beta": 87.53, "gamma": 86.49}, "sites": [["Ag", "2i", 0.0552, 0.7965, 0.5321], ["Ag", "2i", 0.4263, 0.291, -0.0137], ["Cu", "1a", 0, 0, 0], ["Cu", "1h", 0.5, 0.5, 0.5], ["N", "2i", 0.0915, 0.3436, 0.778], ["N", "2i", 0.2253, 0.8489, 0.8369], ["N", "2i", 0.2946, 0.4026, 0.2978], ["N", "2i", 0.3975, 0.8664, 0.3085], ["O", "2i", 0.0344, 0.6789, 0.2959], ["O", "2i", 0.0967, 0.9168, 0.7406], ["O", "2i", 0.1393, 0.215, 0.9223], ["O", "2i", 0.1787, 0.4814, 0.7257], ["O", "2i", 0.2183, 0.8588, 0.9814], ["O", "2i", 0.2297, 0.4057, 0.1686], ["O", "2i", 0.2382, 0.311, 0.4436], ["O", "2i", 0.2933, 1.0008, 0.2657], ["O", "2i", 0.3582, 0.728, 0.448], ["O", "2i", 0.3559, 0.7733, 0.7987], ["O", "2i", 0.4294, 0.5005, 0.2831], ["O", "2i", 0.466, 0.1431, 0.7715]], "relaxed_in": "r²SCAN", "starting_structure": "a calculated one from the Materials Project"}, "values": {"electronic_permittivity": 2.8, "refractive_index": 1.67, "principal_refractive_indices": [1.642, 1.668, 1.708], "birefringence": 0.066, "reflectance_below_the_gap": 0.063, "electronic_polarisability_Å3_per_formula_unit": 21.3, "electronic_permittivity_tensor": [[2.79, 0, 0.02], [0, 2.71, -0.05], [0.02, -0.05, 2.9]], "born_charges_e": [{"site": "Ag1", "mean": 1.41, "tensor": [[1.52, 0.15, -0.01], [0, 1.29, 0.06], [-0.14, 0.08, 1.43]]}, {"site": "Ag2", "mean": 1.39, "tensor": [[1.53, -0.02, 0.13], [0.01, 1.16, -0.15], [0.04, 0.1, 1.49]]}, {"site": "Cu1", "mean": 2.01, "tensor": [[1.91, -0.06, -0.6], [-0.31, 2.42, -0.26], [-0.98, -0.19, 1.7]]}, {"site": "Cu2", "mean": 2.04, "tensor": [[1.76, -0.16, 0.78], [0.06, 2.29, 0.17], [0.81, -0.11, 2.07]]}, {"site": "N1", "mean": 2.08, "tensor": [[1.95, 0.91, 0.6], [0.91, 1.86, -1.21], [0.71, -1.03, 2.44]]}, {"site": "N2", "mean": 2.05, "tensor": [[2.4, -1.22, 0.03], [-0.74, 1.28, 1.12], [0.91, 0.49, 2.46]]}, {"site": "N3", "mean": 2.06, "tensor": [[2.04, 1.12, -0.46], [1.52, 1.38, 0.19], [0.41, 0.25, 2.75]]}, {"site": "N4", "mean": 2.05, "tensor": [[1.92, -0.78, -0.68], [-0.86, 1.87, -1.17], [-0.79, -1.05, 2.36]]}, {"site": "O1", "mean": -0.99, "tensor": [[-1.28, -0.44, -0.58], [-0.37, -0.71, -0.04], [-0.49, -0.08, -0.97]]}, {"site": "O2", "mean": -1.13, "tensor": [[-1.34, 0.26, -0.62], [0.17, -0.67, -0.18], [-0.88, -0.06, -1.38]]}, {"site": "O3", "mean": -1.19, "tensor": [[-0.81, -0.16, -0.22], [-0.13, -1.04, 0.86], [-0.27, 0.76, -1.71]]}, {"site": "O4", "mean": -1.12, "tensor": [[-1.06, -0.59, 0.19], [-0.64, -1.42, 0.67], [0.12, 0.6, -0.89]]}, {"site": "O5", "mean": -1.09, "tensor": [[-0.8, 0.41, 0.18], [0.34, -0.88, -0.77], [0.06, -0.59, -1.6]]}, {"site": "O6", "mean": -1.04, "tensor": [[-0.78, -0.22, -0.25], [-0.39, -0.8, -0.54], [-0.5, -0.55, -1.55]]}, {"site": "O7", "mean": -1.05, "tensor": [[-0.98, -0.36, 0.59], [-0.41, -0.51, 0.16], [0.39, 0.23, -1.66]]}, {"site": "O8", "mean": -1.09, "tensor": [[-1.05, 0.57, -0.09], [0.65, -1.34, 0.6], [-0.01, 0.5, -0.87]]}, {"site": "O9", "mean": -1.18, "tensor": [[-0.79, 0.13, 0.27], [0.07, -1.17, 0.81], [0.25, 0.83, -1.59]]}, {"site": "O10", "mean": -1.03, "tensor": [[-1.53, 0.82, 0.18], [0.65, -0.88, -0.3], [-0.11, -0.15, -0.67]]}, {"site": "O11", "mean": -1.16, "tensor": [[-1.46, -0.82, 0.01], [-1.01, -1.08, -0.05], [-0.18, -0.13, -0.93]]}, {"site": "O12", "mean": -1.0, "tensor": [[-1.29, 0.33, 0.64], [0.36, -0.7, -0.02], [0.58, -0.05, -1.01]]}]}, "ground_state": {"method": "r²SCAN", "program": "dft", "energy_above_hull_meV_per_atom": 0, "magnetic_order": "ferromagnetic", "kind_of_order_is_decided_in_this_method": false}, "notes_on_the_results": {"notes": ["Where the gap without exact exchange is narrow or closed, as it is here, HSE06's electronic permittivity can be far off.", "The remaining notes are on the crystal's structure and ground state.", "The magnetic order is undecided, since the lowest states are too close to rank with confidence.", "The gap depends on the order: in r²SCAN and on the same k-points, another state, with opposed spins and no net moment, has a gap that is 0.10 eV wider.", "Without a U, the gap in r²SCAN of a compound with moments on an open d shell can be several times too narrow."]}, "run_times": {"this_property": ["HSE06 single point (38 atoms, 12 k-points, spin-polarised): 2.2 min on 16 vCPUs (Intel Xeon).", "HSE06 DFPT permittivity and Born charges with their ground state (38 atoms, 12 k-points, further k-points of its own for the field's response, spin-polarised): 22 min on 32 vCPUs (Intel Xeon).", "Together these used 12 vCPU-hours."]}}